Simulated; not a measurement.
{"series": "Responses to fields and strains: Hf0.5Zr0.5O2 with n La on cation sites, n Sc on cation sites and n anion vacancies, in a cell of 32 formula units, stress-free", "what_changes": "the number n", "about": "These values are gathered from the members' own records, and the series may have further members that aren't given here. A pair of members is compared in the methods that have both. The methods disagree on it if two put it in opposite orders, each by more than any stated margin, and it's otherwise too close to tell if one is within that margin. Signs are counted likewise. A percentage is null where the mean size is within the margin. Agreement between methods doesn't show that they're right.", "quantities": [{"quantity": "the polar phase's mean static permittivity", "methods_and_checks": ["DFT, for one domain at 0 K, from structures that the learned potential PET-MAD proposed. Each functional has its own relaxations. Against measurements, the static permittivity of stress-free cells in r²SCAN+rVV10 had errors of −31 to +145% (8 values) in HfO2 and its alloys and −11 to +27% (6 values) in ZrO2 and its alloys."], "members": [{"member": "n = 0 (Hf16Zr16O64)", "r²SCAN+rVV10": 22.9, "r²SCAN": 23.6, "PBEsol": 24.2, "LDA": 22.7, "HSE06": 22.7}, {"member": "n = 1 (Hf15Zr15LaScO63)", "r²SCAN+rVV10": 23.4, "r²SCAN": 24.2, "PBEsol": 24.8, "LDA": 23.3, "HSE06": 23.3}, {"member": "n = 2 (Hf14Zr14La2Sc2O62)", "note": "In every method the polar cell lies 30 to 34% of the way from the pure phase to the tetragonal phase, so its piezoelectric constants can be far from an undistorted one's.", "r²SCAN+rVV10": 25.7, "r²SCAN": 26.4, "PBEsol": 27.4, "LDA": 26.1, "HSE06": 25.3}], "agreement": {"margin": 0.3, "all methods": {"on_each_member's_sign": {"agree": 3, "disagree": 0}, "on_each_pair's_order": {"agree": 3, "disagree": 0}}, "r²SCAN against r²SCAN+rVV10": {"on_each_member's_sign": {"agree": 3, "disagree": 0}, "on_each_pair's_order": {"agree": 3, "disagree": 0}, "mean_difference": 0.733, "mean_absolute_difference_as_percent_of_the_mean_size": 3.1, "mean_absolute_difference_in_changes_between_members_as_percent_of_their_mean_size": 3.6}, "PBEsol against r²SCAN+rVV10": {"on_each_member's_sign": {"agree": 3, "disagree": 0}, "on_each_pair's_order": {"agree": 3, "disagree": 0}, "mean_difference": 1.47, "mean_absolute_difference_as_percent_of_the_mean_size": 6.1, "mean_absolute_difference_in_changes_between_members_as_percent_of_their_mean_size": 14.3}, "LDA against r²SCAN+rVV10": {"on_each_member's_sign": {"agree": 3, "disagree": 0}, "on_each_pair's_order": {"agree": 3, "disagree": 0}, "mean_difference": 0.0333, "mean_absolute_difference_as_percent_of_the_mean_size": 1.0, "mean_absolute_difference_in_changes_between_members_as_percent_of_their_mean_size": 21.4}, "HSE06 against r²SCAN+rVV10": {"on_each_member's_sign": {"agree": 3, "disagree": 0}, "on_each_pair's_order": {"agree": 3, "disagree": 0}, "mean_difference": -0.233, "mean_absolute_difference_as_percent_of_the_mean_size": 1.0, "mean_absolute_difference_in_changes_between_members_as_percent_of_their_mean_size": 10.7}}}, {"quantity": "the polar phase's e33, in C/m²", "methods_and_checks": ["DFT, for one domain at 0 K, from structures that the learned potential PET-MAD proposed. Each functional has its own relaxations. Signs are for an axis along the polarisation, as counted from the fluorite structure. This quantity wasn't checked against measurements in HfO2 or ZrO2."], "members": [{"member": "n = 0 (Hf16Zr16O64)", "r²SCAN+rVV10": -1.52, "r²SCAN": -1.37, "PBEsol": -1.44, "LDA": -1.61, "HSE06": -1.35}, {"member": "n = 1 (Hf15Zr15LaScO63)", "r²SCAN+rVV10": -1.52, "r²SCAN": -1.36, "PBEsol": -1.43, "LDA": -1.63}, {"member": "n = 2 (Hf14Zr14La2Sc2O62)", "note": "In every method the polar cell lies 30 to 34% of the way from the pure phase to the tetragonal phase, so its piezoelectric constants can be far from an undistorted one's.", "r²SCAN": -0.56, "PBEsol": -0.48, "LDA": -0.28, "HSE06": -0.54}]}, {"quantity": "the polar phase's d33 with its plane clamped, in pm/V", "methods_and_checks": ["DFT, for one domain at 0 K, from structures that the learned potential PET-MAD proposed. Each functional has its own relaxations. Signs are for an axis along the polarisation, as counted from the fluorite structure. This quantity wasn't checked against measurements in HfO2 or ZrO2."], "members": [{"member": "n = 0 (Hf16Zr16O64)", "r²SCAN+rVV10": -3.88, "r²SCAN": -3.48, "PBEsol": -3.82, "LDA": -4.16, "HSE06": -3.32}, {"member": "n = 1 (Hf15Zr15LaScO63)", "r²SCAN+rVV10": -4.1, "r²SCAN": -3.62, "PBEsol": -3.98, "LDA": -4.39, "HSE06": -3.4}, {"member": "n = 2 (Hf14Zr14La2Sc2O62)", "note": "In every method the polar cell lies 30 to 34% of the way from the pure phase to the tetragonal phase, so its piezoelectric constants can be far from an undistorted one's.", "r²SCAN": -1.38, "PBEsol": -1.1, "LDA": -0.41, "HSE06": -1.36}]}, {"quantity": "the tetragonal phase's mean static permittivity", "methods_and_checks": ["DFT, for one domain at 0 K, from structures that the learned potential PET-MAD proposed. Each functional has its own relaxations. Against measurements, the static permittivity of stress-free cells in r²SCAN+rVV10 had errors of −31 to +145% (8 values) in HfO2 and its alloys and −11 to +27% (6 values) in ZrO2 and its alloys."], "members": [{"member": "n = 0 (Hf16Zr16O64)", "r²SCAN+rVV10": 60.2, "r²SCAN": 77.3, "PBEsol": 63.4, "LDA": 46.2, "HSE06": 62.9}, {"member": "n = 1 (Hf15Zr15LaScO63)", "note": "In every method the tetragonal cell has distorted with the cell's own period, and only 50 to 61% of the Hf and Zr that could have eight bonds keep them. That can halve its permittivity.", "r²SCAN+rVV10": 35.8, "r²SCAN": 35.7, "PBEsol": 34.9, "LDA": 33.3, "HSE06": 31.6}, {"member": "n = 2 (Hf14Zr14La2Sc2O62)", "note": "In every method the tetragonal cell has distorted with the cell's own period, and only 62 to 71% of the Hf and Zr that could have eight bonds keep them. That can halve its permittivity.", "r²SCAN+rVV10": 32.6, "r²SCAN": 33.7, "PBEsol": 33.8, "LDA": 32.8, "HSE06": 31.7}], "agreement": {"margin": 0.5, "all methods": {"on_each_member's_sign": {"agree": 3, "disagree": 0}, "on_each_pair's_order": {"agree": 2, "disagree": 0, "too_close_to_tell": 1}}, "r²SCAN against r²SCAN+rVV10": {"on_each_member's_sign": {"agree": 3, "disagree": 0}, "on_each_pair's_order": {"agree": 3, "disagree": 0}, "mean_difference": 6.03, "mean_absolute_difference_as_percent_of_the_mean_size": 14.2, "mean_absolute_difference_in_changes_between_members_as_percent_of_their_mean_size": 62.3}, "PBEsol against r²SCAN+rVV10": {"on_each_member's_sign": {"agree": 3, "disagree": 0}, "on_each_pair's_order": {"agree": 3, "disagree": 0}, "mean_difference": 1.17, "mean_absolute_difference_as_percent_of_the_mean_size": 4.1, "mean_absolute_difference_in_changes_between_members_as_percent_of_their_mean_size": 14.9}, "LDA against r²SCAN+rVV10": {"on_each_member's_sign": {"agree": 3, "disagree": 0}, "on_each_pair's_order": {"agree": 2, "disagree": 0, "too_close_to_tell": 1}, "mean_difference": -5.43, "mean_absolute_difference_as_percent_of_the_mean_size": 13.0, "mean_absolute_difference_in_changes_between_members_as_percent_of_their_mean_size": 51.4}, "HSE06 against r²SCAN+rVV10": {"on_each_member's_sign": {"agree": 3, "disagree": 0}, "on_each_pair's_order": {"agree": 2, "disagree": 0, "too_close_to_tell": 1}, "mean_difference": -0.8, "mean_absolute_difference_as_percent_of_the_mean_size": 6.1, "mean_absolute_difference_in_changes_between_members_as_percent_of_their_mean_size": 25.0}}}, {"quantity": "the monoclinic phase's mean static permittivity", "methods_and_checks": ["DFT, for one domain at 0 K, from structures that the learned potential PET-MAD proposed. Each functional has its own relaxations. Against measurements, the static permittivity of stress-free cells in r²SCAN+rVV10 had errors of −31 to +145% (8 values) in HfO2 and its alloys and −11 to +27% (6 values) in ZrO2 and its alloys."], "members": [{"member": "n = 0 (Hf16Zr16O64)", "r²SCAN+rVV10": 18.5, "r²SCAN": 18.8, "PBEsol": 19.4, "LDA": 18.5, "HSE06": 18.1}, {"member": "n = 1 (Hf15Zr15LaScO63)", "r²SCAN+rVV10": 18.9, "r²SCAN": 19.3, "PBEsol": 19.8, "LDA": 18.8, "HSE06": 18.6}, {"member": "n = 2 (Hf14Zr14La2Sc2O62)", "r²SCAN+rVV10": 19.5, "r²SCAN": 19.4, "PBEsol": 19.8, "LDA": 19.0, "HSE06": 18.6}], "agreement": {"margin": 0.2, "all methods": {"on_each_member's_sign": {"agree": 3, "disagree": 0}, "on_each_pair's_order": {"agree": 2, "disagree": 0, "too_close_to_tell": 1}}, "r²SCAN against r²SCAN+rVV10": {"on_each_member's_sign": {"agree": 3, "disagree": 0}, "on_each_pair's_order": {"agree": 2, "disagree": 0, "too_close_to_tell": 1}, "mean_difference": 0.2, "mean_absolute_difference_as_percent_of_the_mean_size": 1.4, "mean_absolute_difference_in_changes_between_members_as_percent_of_their_mean_size": 50.0}, "PBEsol against r²SCAN+rVV10": {"on_each_member's_sign": {"agree": 3, "disagree": 0}, "on_each_pair's_order": {"agree": 2, "disagree": 0, "too_close_to_tell": 1}, "mean_difference": 0.7, "mean_absolute_difference_as_percent_of_the_mean_size": 3.7, "mean_absolute_difference_in_changes_between_members_as_percent_of_their_mean_size": 60.0}, "LDA against r²SCAN+rVV10": {"on_each_member's_sign": {"agree": 3, "disagree": 0}, "on_each_pair's_order": {"agree": 2, "disagree": 0, "too_close_to_tell": 1}, "mean_difference": -0.2, "mean_absolute_difference_as_percent_of_the_mean_size": 1.1, "mean_absolute_difference_in_changes_between_members_as_percent_of_their_mean_size": 50.0}, "HSE06 against r²SCAN+rVV10": {"on_each_member's_sign": {"agree": 3, "disagree": 0}, "on_each_pair's_order": {"agree": 2, "disagree": 0, "too_close_to_tell": 1}, "mean_difference": -0.533, "mean_absolute_difference_as_percent_of_the_mean_size": 2.8, "mean_absolute_difference_in_changes_between_members_as_percent_of_their_mean_size": 60.0}}}]}